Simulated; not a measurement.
{"formula": "Sr2In2O5", "space_group": "Ima2", "property": "point defect", "of": {"defect": "interstitial O"}, "method": {"name": "r²SCAN supercell at one k-point, searched from several starting structures in PBEsol, corrected for its size, and set against HSE06's band edges", "program": "VASP 6.6.1, with our DFT code for the band edges and the permittivity, and pydefect 0.10.1 for the correction", "known_error": "This sort of defect wasn't checked systematically, but donors' levels deeper than 0.1 eV were 0.4 eV from measured ones on average, and anion vacancies' 0.6 eV, and localised holes were up to 0.8 eV too deep; formation energies were 0.5 eV off for Schottky and Frenkel pairs, nearly all in halides, and a like calculation of neutral oxygen vacancies was 0.8 eV off."}, "notes": ["Charges from 0 to −2 were calculated, in a supercell of 90 atoms whose images lie 12.2 Å apart. There, at one mean-value k-point, away from Γ, VASP relaxed nine defect structures with PBEsol, and then, with r²SCAN, the best at each charge that the defect held. A relaxation stops, often at its first step in the second functional, once it is predicted to gain under 4 meV more in the first or 8 meV in the second, and that gain is counted. One that runs out of steps may have up to 50 meV left. The size correction (after Kumagai and Oba) uses a static permittivity of 11.4 to 15.8 by axis.", "The remaining notes are on the crystal's structure and ground state.", "The gap of an oxide of Zn, Cd, In or tetravalent Sn in r²SCAN is often half the real one."], "caution": "Some of these results are doubtful; see the notes after them.", "structure": {"cell": {"a": 15.862, "b": 6.066, "c": 5.837}, "sites": [["Sr", "8c", 0.107, 0.025, 0], ["In", "4a", 0, 0, 0.4866], ["In", "4b", 0.25, 0.5634, 0.028], ["O", "4b", 0.25, 0.6178, 0.3858], ["O", "8c", 0.0161, 0.7442, 0.2403], ["O", "8c", 0.1385, 0.0782, 0.4436]], "relaxed_in": "r²SCAN", "starting_structure": "a measured one from the Crystallography Open Database"}, "values": {"host_band_gap_eV": 2.3, "stable_charges": [0, -1, -2], "further_charges_may_be_stable": true, "transition_levels": [{"charges": "0/-1", "above_valence_band_eV": null, "below_conduction_band_eV": null}, {"charges": "-1/-2", "above_valence_band_eV": 1.0, "below_conduction_band_eV": 1.3, "kind": "hole localised at the defect"}], "formation_energy_with_fermi_level_at_valence_band_top_eV": {"0": 1.74, "-1": 2.42, "-2": 3.43}, "formation_energy_with_fermi_level_in_mid_gap_eV": 1.12, "growth_for_these_energies": {"favours_the_defect": "most", "chemical_potentials_from_elements_at_0_K_eV": {"O": -1.1}, "in_equilibrium_with": ["the phases into which the crystal would decompose, in its place", "O₂ gas at 1000 K and 1 bar"]}, "opposite_growth": {"chemical_potentials_from_elements_at_0_K_eV": {"O": -3.25}, "in_equilibrium_with": ["the phases into which the crystal would decompose, in its place", "elemental In", "solid SrO from the Materials Project"], "adds_to_formation_energy_eV": 2.15}, "unpaired_electrons": {"0": 0, "-1": 1, "-2": 0}, "capture_of_a_carrier": {"charge_before": -1, "captures": "electron", "zero_phonon_line_eV": 1.3, "relaxation_energy_eV": 1.15, "mean_phonon_energy_meV": 44, "huang_rhys_factor": 26.3, "classical_barrier_to_nonradiative_capture_eV": 0.0, "emission_peak_if_radiative_eV": null, "emission_width_at_300_K_eV": null}}, "ground_state": {"method": "r²SCAN", "program": "our DFT code", "energy_above_hull_meV_per_atom": 46, "magnetic_order": "none"}, "notes_on_the_results": {"notes": ["Aligned by the mean electrostatic potential, HSE06's valence-band top lies 0.61 eV below r²SCAN's, and its conduction-band bottom 0.22 eV above r²SCAN's, whose gap is 1.47 eV with the supercell's settings. Unless it is said below, a deep level stays put while those edges move, so its depth changes by that edge's shift.", "The level (0/−1) isn't settled, since if the localised hole comes out too deep, it comes out too near the valence band. The crossing (0/−2) doesn't depend on that, and lies 0.84 eV above the valence-band top. At the level (−1/−2) the hole is localised on a single O (one with 2 In and 2 Sr neighbours). Its energy is taken from the orbital that it empties, in the distorted cell with that orbital filled, since r²SCAN would spread it out, and moves with the valence-band top from r²SCAN to HSE06.", "At a charge of −2, it has 2 In at 2.14 to 2.21 Å and 2 Sr at 2.52 Å. At a charge of 0, it has 1 O at 1.55 Å. At a charge of −1 the defect has the localised hole. 61% of its orbital is on one O, with 23% on another O nearby. The first O's 2 bonds to In, of 2.14 to 2.21 Å, lengthen by between 0.06 and 0.13 Å, and its 2 bonds to Sr, of 2.52 Å, lengthen by between 0.05 and 0.28 Å. The O moves 0.18 Å relative to those neighbours.", "These energies put the crystal 46 meV per atom above its competing phases of other formulas, so it is taken as level with them, which narrows the chemical potentials' range or fixes them. From its element at 0 K, whatever else that would form, it costs 1.10 eV less.", "At a charge of −1 the defect can capture an electron from the conduction-band bottom, which frees 1.30 eV. The atoms then move, by 3.5 amu^½ Å in mass-weighted distance, and give 1.15 eV to phonons, so the emission peaks at 0.15 eV. Of that relaxation, 0.34 eV is the correction for the cell's size, mostly for the ions' polarisation beyond it. The motion and its forces are only those within the cell. By the forces that set off that motion, the phonons' mean energy is 44 meV, and so the Huang–Rhys factor is 26. That makes the band 0.53 eV wide at half its height in the cold, and 0.64 eV at 300 K. The two states' parabolas cross 0.00 eV up, which is the classical barrier to capture without light. Any error in HSE06's gap passes into these energies. Stiff modes rule the phonons' mean energy, so the Huang–Rhys factor is a lower bound. By these energies so much of what the capture frees goes to phonons that it would hardly give light, so its peak and width are only for information. In our tests in GaN, this method's emission peaks were 0.15 to 0.9 eV too low.", "No run was made at a positive charge, since the search stops where PBEsol shows no level of the defect's own for more holes, so such a state isn't ruled out.", "These numbers aren't settled, and are only for information. Counted from the valence-band top, the runs put the level (0/−1) at 0.68 eV.", "O₂ is taken as no richer than at 1000 K and 1 bar, and all else is at 0 K. With the Fermi level less than 0.59 eV below the conduction-band bottom its energy is below zero, so it would form until it had pushed the Fermi level back.", "The charge −1 is stable by only 0.16 eV, which is within this method's error, so it may not be stable at all. Only its likeliest places were calculated, so a lower one may have been missed. Only the nearest neighbours are listed, so longer bonds may be left out."]}, "run_times": {"this_property": ["Our DFT code, r²SCAN single point (18 atoms, 32 k-points): 14 s on 4 vCPUs (Intel Xeon 6975P-C).", "Our DFT code, HSE06 single point (18 atoms, 64 k-points): 2.0 min on 16 vCPUs (AMD EPYC).", "Our DFT code, r²SCAN single point with band energies (18 atoms, 64 k-points, bands at 4 k-points): 25 s on 4 vCPUs (Intel Xeon).", "Our DFT code, r²SCAN DFPT Γ-point phonons, permittivity and Born charges with their ground state (18 atoms, 120 k-points, further k-points of its own for the field's response): 1.8 min on 16 vCPUs (AMD EPYC).", "pydefect, finite-size charge corrections, 15 runs: 2 to 4 s each on 4 vCPUs, summing to 34 s.", "Its runs, timed or not, include those on the perfect crystal, and any on an element, but not those behind its hull of competing phases."]}}